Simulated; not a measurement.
{"formula": "RbScGeTe3", "space_group": "P2_1/m", "property": "refractive index and optical absorption", "method": {"name": "r²SCAN+rVV10 by independent particles, moved to HSE06's gap, without excitons, local fields, phonons or spin–orbit coupling", "program": "dft", "known_error": "In our tests on 54 crystals with direct gaps over 1.2 eV, it missed the refractive index measured below the gap by 3% on average, while Abbe numbers were about a quarter too high, and absorption near the edge was often only half the measured."}, "notes": ["If p, d or f levels of Te form a band edge, spin–orbit coupling mixes them, which can brighten a weak or forbidden transition, though not one that parity forbids, and can shrink the spread between polarisations.", "The onsets share the error of HSE06's gap. In our tests on 150 semiconductors to which it gave 1 to 4 eV, HSE06 missed the measured gap by 0.3 eV on average, and was up to about 1 eV too narrow in ionic ones.", "The remaining notes are on the crystal's structure and ground state.", "Without spin–orbit coupling, a narrow gap in r²SCAN+rVV10 of a compound of Sb, Te, Hg or Tl can be too wide as well as too narrow.", "With spin–orbit coupling a gap in r²SCAN+rVV10 is usually too narrow, so it needn't be nearer the real one than the gap without."], "caution": "Some of these results are doubtful; see the notes after them.", "structure": {"cell": {"a": 9.21, "b": 4.16, "c": 11.473, "beta": 111.98}, "sites": [["Rb", "2e", 0.2248, 0.25, 0.2762], ["Sc", "2e", 0.6287, 0.25, 0.1564], ["Ge", "2e", 0.1179, 0.25, 0.5509], ["Te", "2e", 0.1264, 0.25, 0.785], ["Te", "2e", 0.6081, 0.25, 0.8985], ["Te", "2e", 0.667, 0.25, 0.426]], "relaxed_in": "r²SCAN+rVV10", "starting_structure": "a calculated one from the Alexandria database"}, "values": {"refractive_index_at_long_wavelengths": 3.05, "electronic_permittivity": 9.29, "refractive_index_at_589_nm": 3.38, "refractive_index_at_589_nm_by_polarisation": {"at 33° from a": 3.09, "along b": 3.6, "at 55° from c": 3.65}, "birefringence_at_long_wavelengths": 0.742, "birefringence_at_589_nm": 0.558, "abbe_number": null, "onset_of_direct_absorption_at_1_per_μm_eV": 1.34, "onset_above_band_gap_eV": 0.13, "onset_of_direct_absorption_at_10_per_μm_eV": 1.63, "direct_absorption_at_589_nm_per_μm": 17, "efficiency_of_an_ideal_solar_cell_0.5_μm_thick_by_direct_absorption_percent": 28.6}, "ground_state": {"method": "r²SCAN+rVV10", "program": "dft", "energy_above_hull_meV_per_atom": 0, "magnetic_order": "none"}, "notes_on_the_results": {"notes": ["Every transition is moved up by 0.29 eV, which makes the least direct gap 1.26 eV, as in HSE06. The band gap in HSE06 is 1.21 eV, and without phonons nothing is absorbed between the two.", "The transition across r²SCAN+rVV10's least direct gap, at Γ, is weak: its Kane energy 2|p|²/m is 0.25 eV, as a mean over polarisations. The first transition at that point whose mean Kane energy is 1 eV or more lies 0.55 eV higher.", "Some polarisation reaches 1 per μm at 1.28 eV, and at 1.96 eV all of them do, a spread of 0.68 eV. The first polarisation lies nearly perpendicular to the bc plane and the last at 15° from c, 81° apart.", "Up to 8 eV, the mean ε₂, smoothed by 0.1 eV, has peaks of 10 at 2.8 eV, 9.9 at 3.9 eV, 9.8 at 4.6 eV and 5.6 at 6.4 eV.", "Light of 589 nm lies above the direct gap, so the index there is the real part of a complex one, which we haven't tested and which can change fast with the wavelength. The mean index rises by 0.0904 from 656 to 486 nm, for an Abbe number of 26.3, which doesn't count, since the crystal absorbs at or near those wavelengths.", "Sunlight (AM1.5G) offers 39.4 mA/cm² above the band gap of 1.21 eV, of which a film 500 nm thick on a mirror, with no reflection at its front, absorbs 34.0 by direct transitions. With only the radiative loss of a perfect absorber with that gap, a film's efficiency would be 28.6%.", "Spin–orbit coupling, which is left out, narrows the least direct gap by 0.19 eV, and may move the onsets by as much."]}, "run_times": {"this_property": ["HSE06 single point with band energies (12 atoms, 48 k-points, bands at 6 k-points): 55 s on 32 vCPUs (Intel Xeon).", "r²SCAN+rVV10 single point with independent-particle optics (12 atoms, 72 k-points, 162 bands, k·p interpolation between the k-points): 1.9 min on 4 vCPUs (Intel Xeon).", "r²SCAN+rVV10 single point with independent-particle optics (12 atoms, 72 k-points, 1 k-point for the optics, 31 empty bands): 15 s on 16 vCPUs (Intel Xeon).", "Together these used 41 vCPU-minutes."]}}